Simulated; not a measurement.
{"step": "cyclo[C(CH2CH3)CH2CH2CH2CH]* → cyclo[C(CH2CH3)CH2CH2CHCH]* + H*", "face": "Rh(211)", "about": "Part of a network of reactions for the thermal atomic layer deposition of Rh on itself. The slab was cut from the crystal at rev-vdW-DF2's lattice (a = 3.811 Å), and is 8.4 Å thick, with its lowest 50% of atoms held. It has (111) terraces three atoms wide, between (100) steps. In rev-vdW-DF2's tests of this slab with Cl, CO and an adatom, a finer k-mesh than the energies' moved an energy of adsorption by up to 0.02 eV (1.3%), a wider cell (where the site was the same) by 0.006 eV (0.4%), and more held layers by 0.03 eV (1.7%), where the percentages are of those energies' mean size. The clean slab has no moment in rev-vdW-DF2, but r²SCAN+rVV10 has a magnetic state that is 2 meV an atom lower, which isn't used.", "method": "Plane-wave PAW DFT in our DFT code. rev-vdW-DF2 made the structures and vibrations, from starts that learned potentials proposed, and r²SCAN+rVV10, optB88-vdW and RPBE are single points on those structures. optB88-vdW is close kin to rev-vdW-DF2, so their agreement shows little, and RPBE has no dispersion, so it binds large fragments too weakly. A star marks what is adsorbed. Each fragment is alone in its cell on a clean face, where a film that grows is crowded and rough. Energies are electronic, with no zero-point energy unless they say so. The slab is Rh72, with its lowest 36 atoms held, in a cell of 1.07 nm² by 27.5 Å, with a dipole correction. Its k-mesh is 2×2 shifted for structures and 3×3 for energies, which are extrapolated from a Gaussian smearing of 0.2 eV. Each energy had a search for lower electronic states. rev-vdW-DF2's also tested for a magnet, and the other methods have spin only where it found one. Wavenumbers are with the slab held still, so by the reduced mass the stretch of a bond to one of its atoms is too low, by up to about half where that atom is much the lighter. Reactants and products are each at their lowest found, and apart, from runs that aren't among those timed here. Free molecules and solids were relaxed in rev-vdW-DF2 too, in cells and meshes of their own, and each method has one cutoff for them and the slab. Atoms count as bonded within 1.22 times the sum of their covalent radii plus 0.1 Å, and hollows of different stacking aren't told apart.", "search": "The learned potential PET-MAD began 18 scans and 40 guesses with the bonds half made, and refined the lowest, which it also tried at 24 other places. Another learned potential climbed from 32 copies of the lowest tops. DFT tried 4 of the lowest paths, and a lower one may exist. Moves between sites and conformers are taken to be faster than the step. One calculator jumped between all these structures, which is the likely cause of any warning on its trajectory's energy.", "known_errors": ["Against 15 barriers of small molecules on Ru, Rh, Ir and NiAl, derived from measurements (three are those of functionals that match molecular beams, one of them RPBE), the mean absolute error was 0.41 eV (46% of the mean size) in rev-vdW-DF2, 0.50 (55%) in r²SCAN+rVV10, 0.35 (39%) in optB88-vdW and 0.16 (18%) in RPBE. On average rev-vdW-DF2 put the 7 from the gas 0.56 eV (77%) too low, the 5 splittings on the surface 0.29 eV (31%) too low and the 3 recombinations 0.28 eV (22%) too high. In rev-vdW-DF2, 29 differences between them of over 0.2 eV (0.87 on average) were 58% off, and 86% had the right sign. So rev-vdW-DF2 missed our pass mark (0.2 eV and 25%, with differences under 50% off and 85% right in sign). RPBE met it. Trends between faces are barely tested. No measured case had a halogen, a precursor or a large ligand, or was on Mo or a silicide.", "A random 162 steps were searched again on PET-MAD alone, about three times as hard and from another seed. In rev-vdW-DF2 its top was over 0.1 eV lower (about 14% of a typical barrier) in 24, and that much higher in 11. Only 10 of the lower ones were converged saddles that lead to the products, and those were at most 0.5 eV lower.", "As a test of the program alone, VASP made r²SCAN+rVV10 single points on the same structures for 1099 steps of smaller fragments without spin. Its barriers differed from our DFT code's by a mean 0.004 eV (0.6% of their mean size), and by at most 0.03."], "outcome": "The top is a saddle that was converged on DFT's forces, with a negative curvature along its mode. DFT relaxations from its two sides gave the structures before and after it. Those could stop at 0.05 eV/Å, so either may be a shelf and no true minimum.", "top_above_the_reactants_eV": {"rev-vdW-DF2": 0.31, "r²SCAN+rVV10": 0.3, "optB88-vdW": 0.38, "RPBE": 0.36, "range": "0.08 eV, 24% of their mean size (0.08 eV without RPBE)"}, "top_above_the_free_molecule_eV": {"rev-vdW-DF2": -1.72, "r²SCAN+rVV10": -2.09, "optB88-vdW": -1.66, "RPBE": -0.1, "range": "1.99 eV, 143% of their mean size (0.43 eV without RPBE)", "signs": "agree"}, "reaction_energy_eV": {"rev-vdW-DF2": -0.33, "r²SCAN+rVV10": -0.42, "optB88-vdW": -0.27, "RPBE": -0.18, "range": "0.24 eV, 80% of their mean size (0.15 eV without RPBE)", "signs": "agree"}, "rates": {"about": "By transition-state theory, at kT/h over the highest in free energy of the top and the two sides, with no tunnelling, diffusion or count of equivalent paths. Where two fragments meet, a constant is per site, and is to be multiplied by both coverages. The adsorbate's atoms vibrate harmonically on a rigid slab, with imaginary modes and those under 50 cm⁻¹ raised to that, which understates the entropy of what is loosely bound.", "°C": [200, 300, 400], "forward": {"rev-vdW-DF2_zero_point_change_to_the_top_eV": -0.13, "rev-vdW-DF2_prefactor_over_the_top_at_300_°C_per_s": "9.3e+12", "log10_rate_constant_per_s": {"rev-vdW-DF2": [10.9, 11.3, 11.6], "r²SCAN+rVV10": [11.0, 11.4, 11.7], "optB88-vdW": [10.2, 10.7, 11.1], "RPBE": [10.4, 10.9, 11.3], "range": [0.8, 0.7, 0.6], "range_without_RPBE": [0.8, 0.7, 0.6]}}, "backward": {"rev-vdW-DF2_zero_point_change_to_the_top_eV": 0.0, "rev-vdW-DF2_prefactor_over_the_top_at_300_°C_per_s": "7.3e+12", "log10_rate_constant_per_s": {"rev-vdW-DF2": [6.0, 7.2, 8.1], "r²SCAN+rVV10": [5.1, 6.5, 7.4], "optB88-vdW": [5.9, 7.1, 8.0], "RPBE": [7.0, 8.1, 8.8], "range": [1.9, 1.6, 1.4], "range_without_RPBE": [0.9, 0.7, 0.7]}}, "from_the_gas": {"about": "Of an ideal gas that is trapped at every collision, and then either leaves or takes this step, on 15 sites a nm².", "collisions_per_site_and_s_at_10_Pa": [8200.0, 7500.0, 6900.0], "log10_chance_per_collision": {"rev-vdW-DF2": [0.0, 0.0, 0.0], "r²SCAN+rVV10": [0.0, 0.0, 0.0], "optB88-vdW": [0.0, 0.0, 0.0], "RPBE": [-2.6, -2.9, -3.1], "range": [2.6, 2.9, 3.1], "range_without_RPBE": [0.0, 0.0, 0.0]}}}, "in_rev-vdW-DF2": {"apart": {"cyclo[C(CH2CH3)CH2CH2CH2CH]*": "C to 1 Rh; C to 2 Rh; H to 1 Rh", "cyclo[C(CH2CH3)CH2CH2CHCH]*": "H to 1 Rh; C to 1 Rh (×2); C to 2 Rh", "H*": "H to 2 Rh"}, "along_the_path": {"before": {"eV_against_the_top_on_the_structures_mesh": -0.21, "parting_C11–H13_Å": 1.13, "bonded": "C to 1 Rh; C to 2 Rh"}, "top": {"eV_against_the_top_on_the_structures_mesh": 0.0, "parting_C11–H13_Å": 1.48, "bonded": "C to 1 Rh (×3); H to 1 Rh"}, "after": {"eV_against_the_top_on_the_structures_mesh": -0.48, "parting_C11–H13_Å": 2.49, "bonded": "C to 1 Rh (×3); H to 3 Rh"}}, "at_the_top": {"bonds_to_the_slab_Å": {"C8–Rh(s)": [2.11], "C9–Rh(s)": [2.19], "C11–Rh(s)": [2.22], "H13–Rh(s)": [1.69]}, "own_bonds_Å": {"C1–C5": 1.52, "C5–C8": 1.52, "C8–C9": 1.47, "C9–C11": 1.46, "C11–C14": 1.53, "C8–C17": 1.54, "C14–C17": 1.55}, "bader_charge_e": -0.02, "bader_charges_e": {"C1": 0.02, "C5": 0.05, "C8": -0.07, "C9": -0.1, "C11": -0.08, "C14": 0.04, "C17": 0.03}, "work_function_eV": {"clean": 5.15, "with_it": 4.15}, "d_band_centre_of_the_bonded_atoms_when_clean_eV": -1.6, "largest_move_of_a_slab_atom_Å": 0.12, "wavenumbers_cm-1": "826i 35 64 72 79 155 176 189 211 286 334 374 430 518 584 601 696 730 780 819 866 892 922 961 971 1016 1023 1057 1087 1104 1149 1165 1187 1236 1242 1263 1275 1307 1329 1335 1381 1405 1417 1422 1431 1677 2667 2854 2887 2929 2937 2971 2978 2984 3017 3020 3045", "structure_Å": "C1 0.00 0.00 2.75; H2 -0.52 0.19 1.77; H3 0.05 0.99 3.23; H4 -0.64 -0.66 3.35; C5 1.39 -0.58 2.52; H6 1.95 0.05 1.81; H7 1.94 -0.54 3.48; C8 1.44 -2.03 2.05; C9 2.77 -2.57 1.80; H10 3.63 -1.90 1.70; C11 2.91 -3.93 2.31; H12 3.80 -4.14 2.91; H13 3.42 -4.94 1.35; C14 1.55 -4.37 2.86; H15 1.65 -4.84 3.85; H16 1.07 -5.11 2.20; C17 0.71 -3.07 2.93; H18 0.72 -2.68 3.97; H19 -0.34 -3.22 2.65; Rh(s) 0.79 -2.27 0.06; Rh(s) 2.94 -3.92 0.09"}}, "notes": ["No barrier was sought between the gas and its adsorbed state."], "run_times": ["a search for a fragment's poses with the learned potential PET-MAD (91 atoms): 316 s on 16 vCPUs (AMD EPYC).", "a search for a step's saddles with the learned potential PET-MAD (91 atoms): 859 s on 16 vCPUs (AMD EPYC).", "rev-vdW-DF2 search for a saddle and its ends in our DFT code, with the learned potential PET-MAD choosing the steps, 2 runs (91 atoms): 775 to 982 s each on 16 vCPUs (AMD EPYC).", "rev-vdW-DF2 relaxation of a slab in our DFT code (72 atoms): 34 s on 16 vCPUs (AMD EPYC).", "rev-vdW-DF2 single point on a slab in our DFT code, with a search for lower electronic states, 3 runs (72 to 91 atoms): 21 to 543 s each on 16 vCPUs (AMD EPYC, Intel Xeon).", "r²SCAN+rVV10 single point on a slab in our DFT code, with a search for lower electronic states, 2 runs (72 to 91 atoms): 139 to 192 s each on 16 vCPUs (AMD EPYC).", "optB88-vdW single point on a slab in our DFT code, with a search for lower electronic states, 2 runs (72 to 91 atoms): 38 to 199 s each on 16 vCPUs (AMD EPYC, Intel Xeon).", "RPBE single point on a slab in our DFT code, with a search for lower electronic states, 2 runs (72 to 91 atoms): 29 to 90 s each on 16 vCPUs (AMD EPYC, Intel Xeon).", "searches for saddles and their ends with a learned potential, and not DFT (91 atoms): 26 s on one shared H100.", "rev-vdW-DF2 force constants of an adsorbate by finite differences in our DFT code, 4 runs (91 atoms): 527 to 1,136 s each on 16 vCPUs (AMD EPYC, Intel Xeon)."]}